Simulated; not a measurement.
{"material": "amorphous Ti₀.₆Sc₀.₄O₁.₃₁N₀.₃₃ on Si", "family": "amorphous insulators on silicon, germanium and other cubic channels", "design": {"channel": "Si", "host": "Ti", "guest": "Sc", "share": 0.4, "nitrogen": 0.2}, "what": "one cell of amorphous Ti₀.₆Sc₀.₄O₁.₃₁N₀.₃₃", "formula": "Sc16Ti24N12O54", "method": "Quenched from the melt with the learned potential PET-MAD, which also gave the vibrations, and relaxed with its cell in r²SCAN (our DFT code). The gap with vibrations is from one snapshot, so its difference from the gap at rest is noisy. A gap is at Γ. It passes over one filled level for every 20 anions, and up to as many empty ones that are spread over fewer than ten atoms. The optical permittivity is from r²SCAN in VASP.", "check_against_measurements": {"summary": "This method failed its check, against internal photoemission from one group on 12 channels and photoemission from seven groups on silicon. Between channels, a change in the insulator's conduction edge over the channel's valence edge was 0.68 eV off (root mean square), where 0.5 was allowed and predicting no change gives 0.70. A change of insulator was 0.69 eV off for electrons, against 0.64, and 0.87 for holes, against 0.92. Without silica, both were about twice as far off as predicting no change. Against internal photoemission, the conduction edges of insulators other than silica lay 0.5 eV too low on silicon, on average, and 0.5 eV too high on germanium. Barriers for holes were 0.7 eV too high on average, and Al₂O₃'s and HfO₂'s on silicon 0.9 to 2.3 eV too high. Nine of the alloy channels weren't compared, SiGe among them. The channel's gap, which the barrier for electrons subtracts, is unchecked, as are the density, the permittivity and the bonds.", "properties": {}}, "caveats": ["By our own rule, a cell is partly crystallised if its cations' strongest Bragg peak is over half a perfect crystal's. Glassy ones have 0.15 to 0.4 of it, and some lie between.", "The hybrid's gaps of these glasses can miss those of real films by about 2 eV either way. Silica's is 9.9 eV against a measured 8.9 (Afanas'ev and Stesmans, 2000)."], "quench_ps": 14.1, "partly_crystallised": false, "density_g_cm3": 3.76, "optical_permittivity_zz": 5.416, "gap_ev": {"r2scan": 2.811, "hse06": 3.843, "dielectric_dependent_pbe0": 4.032, "dielectric_dependent_pbe0_with_vibrations": 3.858}, "cations": {"Sc": {"anions_around": 6.188, "median_bond_angstrom": 2.139}, "Ti": {"anions_around": 5.292, "median_bond_angstrom": 1.939}}, "largest_force_left_ev_angstrom": 0.044, "structure_from_learned_potential": {"lattice_angstrom": [[10.851, 0.0, 0.0], [0.0, 10.851, 0.0], [0.0, 0.0, 10.851]], "sites_fractional": [["O", 0.5535, 0.7577, 0.01], ["Sc", 0.2636, 0.4408, 0.0795], ["Ti", 0.5611, 0.8813, 0.6037], ["Ti", 0.1826, 0.6328, 0.3552], ["Sc", 0.9231, 0.7463, 0.2571], ["Sc", 0.7002, 0.3437, 0.3641], ["O", 0.2569, 0.2621, 0.5404], ["O", 0.0159, 0.6534, 0.4194], ["O", 0.2537, 0.558, 0.2254], ["O", 0.9384, 0.1163, 0.1563], ["O", 0.981, 0.4843, 0.6682], ["O", 0.7221, 0.1251, 0.3934], ["Ti", 0.1884, 0.2997, 0.3526], ["Ti", 0.9554, 0.4694, 0.3605], ["O", 0.8892, 0.3176, 0.3176], ["Ti", 0.8125, 0.4203, 0.6382], ["Sc", 0.3638, 0.746, 0.9773], ["Ti", 0.5764, 0.3551, 0.1149], ["Sc", 0.1376, 0.8883, 0.7508], ["Sc", 0.7294, 0.6536, 0.53], ["O", 0.7469, 0.7165, 0.1691], ["O", 0.4585, 0.4845, 0.1271], ["O", 0.8557, 0.095, 0.7514], ["N", 0.2756, 0.9712, 0.4369], ["N", 0.6775, 0.5488, 0.9729], ["Sc", 0.3742, 0.8287, 0.3284], ["Ti", 0.4306, 0.9883, 0.8237], ["N", 0.3585, 0.3682, 0.9012], ["O", 0.9425, 0.5728, 0.939], ["Ti", 0.1296, 0.3793, 0.6066], ["N", 0.3606, 0.1472, 0.7957], ["O", 0.1496, 0.0571, 0.6588], ["Ti", 0.9086, 0.8834, 0.5053], ["O", 0.9832, 0.2718, 0.5628], ["O", 0.6017, 0.2832, 0.959], ["Ti", 0.1373, 0.9688, 0.322], ["N", 0.1165, 0.441, 0.4332], ["Ti", 0.3288, 0.5159, 0.8174], ["Ti", 0.3415, 0.0222, 0.1116], ["O", 0.5436, 0.9099, 0.4152], ["O", 0.8647, 0.736, 0.6168], ["O", 0.2194, 0.5037, 0.6818], ["N", 0.9704, 0.9256, 0.3394], ["Ti", 0.96, 0.74, 0.9129], ["Ti", 0.6149, 0.926, 0.0242], ["O", 0.5273, 0.6952, 0.2817], ["O", 0.3302, 0.6559, 0.4291], ["O", 0.1074, 0.1442, 0.3584], ["O", 0.9533, 0.5559, 0.2165], ["Ti", 0.4873, 0.2678, 0.8071], ["O", 0.1289, 0.3673, 0.9719], ["O", 0.6435, 0.9553, 0.1925], ["O", 0.9768, 0.7964, 0.074], ["O", 0.0628, 0.8452, 0.58], ["O", 0.5774, 0.2393, 0.242], ["O", 0.7191, 0.3086, 0.5531], ["O", 0.1672, 0.9921, 0.1523], ["Sc", 0.0113, 0.9841, 0.0468], ["O", 0.349, 0.3515, 0.3446], ["Sc", 0.837, 0.4924, 0.077], ["Ti", 0.6562, 0.8137, 0.2922], ["O", 0.7523, 0.0126, 0.952], ["O", 0.9995, 0.9165, 0.8662], ["O", 0.5423, 0.4367, 0.4361], ["Ti", 0.307, 0.0725, 0.5599], ["N", 0.5914, 0.8923, 0.797], ["O", 0.0836, 0.7125, 0.7909], ["O", 0.8346, 0.3309, 0.7766], ["O", 0.9133, 0.0566, 0.5332], ["O", 0.2969, 0.884, 0.866], ["O", 0.7968, 0.7734, 0.8585], ["Sc", 0.4311, 0.5304, 0.3175], ["Ti", 0.4355, 0.3183, 0.5081], ["Ti", 0.7599, 0.9302, 0.7944], ["Ti", 0.2362, 0.2294, 0.9008], ["O", 0.621, 0.1623, 0.7549], ["N", 0.7816, 0.7888, 0.3984], ["O", 0.4103, 0.0518, 0.2544], ["O", 0.57, 0.7225, 0.5998], ["N", 0.4794, 0.0143, 0.9919], ["N", 0.4848, 0.1546, 0.4918], ["O", 0.4045, 0.9479, 0.6438], ["O", 0.1051, 0.2766, 0.7555], ["O", 0.1798, 0.7913, 0.2992], ["Sc", 0.9148, 0.1264, 0.3466], ["Sc", 0.6315, 0.6626, 0.8275], ["Sc", 0.0297, 0.6614, 0.6176], ["Ti", 0.0205, 0.2507, 0.0805], ["N", 0.8863, 0.3238, 0.0089], ["O", 0.8165, 0.5004, 0.4599], ["O", 0.1306, 0.3346, 0.1978], ["O", 0.2974, 0.1814, 0.051], ["N", 0.6853, 0.4547, 0.1988], ["O", 0.4452, 0.6356, 0.8221], ["Sc", 0.9888, 0.4109, 0.8562], ["Sc", 0.728, 0.1331, 0.595], ["O", 0.7267, 0.9397, 0.6095], ["O", 0.4609, 0.3686, 0.6726], ["Sc", 0.7605, 0.2052, 0.8941], ["Ti", 0.5569, 0.0908, 0.3453], ["Ti", 0.0043, 0.1475, 0.6699], ["Ti", 0.6136, 0.6132, 0.1084], ["O", 0.3571, 0.8427, 0.1372], ["O", 0.2597, 0.5907, 0.9596], ["O", 0.0777, 0.1387, 0.9587], ["O", 0.7148, 0.5433, 0.6905]]}, "structure_after_r2scan": {"lattice_angstrom": [[10.85, -0.145, -0.166], [-0.145, 10.96, -0.157], [-0.166, -0.157, 10.777]], "sites_fractional": [["O", 0.55, 0.7513, 0.0094], ["Sc", 0.2663, 0.4534, 0.0747], ["Ti", 0.5691, 0.8794, 0.6254], ["Ti", 0.1826, 0.6437, 0.3541], ["Sc", 0.9178, 0.7414, 0.2519], ["Sc", 0.6997, 0.3413, 0.3649], ["O", 0.2567, 0.2667, 0.5442], ["O", 0.0194, 0.6521, 0.4196], ["O", 0.2518, 0.5609, 0.2285], ["O", 0.939, 0.1191, 0.1577], ["O", 0.9836, 0.4837, 0.6706], ["O", 0.7201, 0.1265, 0.3976], ["Ti", 0.1881, 0.3014, 0.3558], ["Ti", 0.9534, 0.469, 0.3591], ["O", 0.8862, 0.3151, 0.3193], ["Ti", 0.8118, 0.4241, 0.6401], ["Sc", 0.3625, 0.7453, 0.9598], ["Ti", 0.5639, 0.3465, 0.1211], ["Sc", 0.128, 0.8929, 0.7539], ["Sc", 0.7259, 0.6504, 0.5239], ["O", 0.7444, 0.702, 0.1706], ["O", 0.4556, 0.4837, 0.1358], ["O", 0.8607, 0.1036, 0.7553], ["N", 0.2765, 0.979, 0.4392], ["N", 0.6665, 0.5438, 0.9666], ["Sc", 0.3766, 0.837, 0.3226], ["Ti", 0.4298, 0.992, 0.8208], ["N", 0.3638, 0.3644, 0.9093], ["O", 0.9368, 0.5701, 0.9382], ["Ti", 0.1267, 0.3764, 0.6063], ["N", 0.3634, 0.1492, 0.7931], ["O", 0.151, 0.0584, 0.6645], ["Ti", 0.9132, 0.8795, 0.5025], ["O", 0.9796, 0.2671, 0.5623], ["O", 0.6024, 0.2759, 0.9665], ["Ti", 0.1373, 0.9726, 0.3197], ["N", 0.1121, 0.4366, 0.4357], ["Ti", 0.3433, 0.504, 0.8052], ["Ti", 0.3379, 0.0091, 0.1044], ["O", 0.5499, 0.9165, 0.4091], ["O", 0.8672, 0.7345, 0.613], ["O", 0.2203, 0.5033, 0.6839], ["N", 0.973, 0.9229, 0.339], ["Ti", 0.9529, 0.7337, 0.9125], ["Ti", 0.6172, 0.9188, 0.0081], ["O", 0.5221, 0.6998, 0.2802], ["O", 0.3304, 0.6667, 0.4333], ["O", 0.1062, 0.1454, 0.3599], ["O", 0.9502, 0.5531, 0.2142], ["Ti", 0.4891, 0.2709, 0.8126], ["O", 0.1332, 0.3616, 0.9727], ["O", 0.6612, 0.9401, 0.1785], ["O", 0.9726, 0.7994, 0.0711], ["O", 0.0683, 0.8414, 0.582], ["O", 0.5671, 0.2371, 0.2494], ["O", 0.715, 0.3093, 0.5544], ["O", 0.1623, 0.9914, 0.149], ["Sc", 0.9987, 0.9879, 0.0453], ["O", 0.3491, 0.3616, 0.3559], ["Sc", 0.8282, 0.4884, 0.073], ["Ti", 0.655, 0.8164, 0.2894], ["O", 0.7622, 0.0171, 0.9517], ["O", 0.9735, 0.9167, 0.8542], ["O", 0.5467, 0.4472, 0.4422], ["Ti", 0.3099, 0.0794, 0.5657], ["N", 0.5943, 0.8934, 0.8045], ["O", 0.0797, 0.718, 0.7972], ["O", 0.8311, 0.336, 0.778], ["O", 0.9151, 0.0506, 0.5344], ["O", 0.294, 0.8885, 0.8567], ["O", 0.7909, 0.7702, 0.8602], ["Sc", 0.4277, 0.5394, 0.326], ["Ti", 0.4382, 0.3305, 0.5131], ["Ti", 0.7859, 0.9342, 0.8002], ["Ti", 0.2393, 0.2269, 0.9023], ["O", 0.6216, 0.1692, 0.7532], ["N", 0.7834, 0.787, 0.3972], ["O", 0.4115, 0.0343, 0.2507], ["O", 0.578, 0.7215, 0.6038], ["N", 0.4821, 0.0071, 0.9924], ["N", 0.4812, 0.1668, 0.4935], ["O", 0.4173, 0.9578, 0.6406], ["O", 0.1067, 0.2781, 0.7559], ["O", 0.1821, 0.7961, 0.2964], ["Sc", 0.9142, 0.1271, 0.3496], ["Sc", 0.631, 0.6594, 0.8212], ["Sc", 0.0294, 0.6602, 0.6181], ["Ti", 0.0244, 0.2499, 0.0791], ["N", 0.8919, 0.3241, 0.0086], ["O", 0.8176, 0.4986, 0.4597], ["O", 0.1381, 0.3321, 0.1977], ["O", 0.3007, 0.1661, 0.044], ["N", 0.6834, 0.4439, 0.1949], ["O", 0.444, 0.6382, 0.809], ["Sc", 0.9928, 0.4114, 0.8581], ["Sc", 0.7305, 0.1376, 0.6006], ["O", 0.7323, 0.9426, 0.6227], ["O", 0.4556, 0.3836, 0.6866], ["Sc", 0.7618, 0.2093, 0.8967], ["Ti", 0.5516, 0.0908, 0.3553], ["Ti", 0.0075, 0.1466, 0.6701], ["Ti", 0.6055, 0.6076, 0.1025], ["O", 0.3474, 0.8353, 0.1253], ["O", 0.2684, 0.5849, 0.9488], ["O", 0.0734, 0.1344, 0.9567], ["O", 0.7177, 0.5463, 0.6884]]}, "run_times": ["r²SCAN and HSE06 on the channel's crystal in our DFT code (8 atoms): 26 s on 16 vCPUs (Intel Xeon).", "melt, quench and vibrations of the glass with PET-MAD, 6 runs (106 atoms): 2,267 to 3,290 s each on 4 vCPUs (AMD EPYC).", "r²SCAN relaxation of the glass in our DFT code, 6 runs (106 atoms): 126 to 557 s each on 16 vCPUs (AMD EPYC, Intel Xeon).", "levels of the glass in our DFT code, once with HSE06 and twice with dielectric-dependent PBE0, 6 runs (106 atoms): 236 to 696 s each on 16 vCPUs (AMD EPYC, Intel Xeon).", "melt and quench of the insulator on the channel with PET-MAD, 10 runs (221 atoms): 490 to 2,471 s each on 16 vCPUs (AMD EPYC, Intel Xeon).", "r²SCAN relaxation of the stack in our DFT code, 10 runs (221 atoms): 109 to 397 s each on 16 vCPUs (AMD EPYC, Intel Xeon)."]}